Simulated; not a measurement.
{"formula": "La3Ag7Si4", "space_group": "C2/m", "property": "electric field gradients and quadrupole couplings", "method": {"name": "r²SCAN", "program": "dft", "known_error": "In our tests on 74 crystals, 83 quadrupole couplings of various elements lay typically 10% from the measured ones, and within 25% four times in five, though small ones can be far off."}, "notes": ["The gradients are for atoms at rest. Vzz is the tensor's principal value of largest size. A coupling is the size of eQVzz/h, for the isotope's tabulated quadrupole moment Q (Stone, IAEA, INDC(NDS)-0833, 2021). A site's number counts its element's sites in the structure's order."], "caution": "Some of these results are doubtful; see the notes after them.", "values": {"sites": {"La1": {"Vzz_1e21_V_per_m2": 4.18, "asymmetry": 0.79, "Vzz_axis": "along b", "isotope": "139La", "quadrupole_coupling_size_MHz": 20.8, "highest_NQR_line_MHz": 4.17}, "La2": {"Vzz_1e21_V_per_m2": 9.61, "asymmetry": 0.21, "Vzz_axis": "towards a neighbouring Ag", "isotope": "139La", "quadrupole_coupling_size_MHz": 47.9, "highest_NQR_line_MHz": 10.2}, "Ag1": {"Vzz_1e21_V_per_m2": -7.05, "asymmetry": 0.72}, "Ag2": {"Vzz_1e21_V_per_m2": 7.11, "asymmetry": 0.05}, "Ag3": {"Vzz_1e21_V_per_m2": 4.11, "asymmetry": 0.72}, "Ag4": {"Vzz_1e21_V_per_m2": 5.71, "asymmetry": 0.71}, "Si1": {"Vzz_1e21_V_per_m2": 3.9, "asymmetry": 0.93}, "Si2": {"Vzz_1e21_V_per_m2": 2.13, "asymmetry": 0.25}}}, "structure": {"cell": {"a": 16.518, "b": 4.435, "c": 9.682, "beta": 125.69}, "sites": [["La", "2a", 0, 0, 0], ["La", "4i", 0.3033, 0, 0.2975], ["Ag", "2c", 0, 0, 0.5], ["Ag", "4i", 0.1564, 0, 0.418], ["Ag", "4i", 0.3303, 0, 0.9813], ["Ag", "4i", 0.4911, 0, 0.6981], ["Si", "4i", 0.1215, 0, 0.8342], ["Si", "4i", 0.3414, 0, 0.7232]], "relaxed_in": "r²SCAN", "starting_structure": "a calculated one from the Alexandria database"}, "ground_state": {"method": "r²SCAN", "program": "dft", "energy_above_hull_meV_per_atom": 85, "magnetic_order": "none"}, "notes_on_the_results": {"notes": ["At Ag1, Ag2, Ag3, Ag4, Si1 and Si2, a coarser mesh of k-points may change the gradient by up to a quarter, or by 0.04 × 10²¹ V/m² where it is small.", "Where the asymmetry is near 1, Vzz's sign and axis say little."]}, "run_times": {"this_property": ["r²SCAN single point with electric field gradients, 2 runs (14 atoms): 15 s (324 k-points) and 29 s (675 k-points) on 16 vCPUs (AMD EPYC)."]}}